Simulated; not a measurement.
{"formula": "MgRu2Sn", "space_group": "P4/mmm", "property": "band gap", "method": {"name": "HSE06, without phonons or spin–orbit coupling", "program": "dft", "known_error": "In our tests HSE06 closed several narrow gaps, of up to 0.3 eV, and an optical one of 0.75 eV. A zero can also be false where the real crystal has a lower symmetry."}, "caution": "The crystal's structure or ground state is in some doubt; see the notes after the results.", "structure": {"cell": {"a": 4.42, "c": 3.193}, "sites": [["Mg", "1a", 0, 0, 0], ["Ru", "2e", 0, 0.5, 0.5], ["Sn", "1c", 0.5, 0.5, 0]], "relaxed_in": "r²SCAN", "starting_structure": "a calculated one from the Open Quantum Materials Database"}, "values": {"band_gap_eV": 0.0}, "ground_state": {"method": "r²SCAN", "program": "dft", "energy_above_hull_meV_per_atom": 80, "band_gap_eV": 0.0, "band_gap_with_spin_orbit_eV": 0.0, "magnetic_order": "ferromagnetic", "kind_of_order_is_decided_in_this_method": false}, "notes_on_the_results": {"notes": ["Neither spin has a gap at the Fermi level in HSE06.", "The remaining notes are on the crystal's structure and ground state.", "Another structure of this formula, one from the Materials Project in space group Fm-3m, lies 38 meV per atom below the crystal.", "The magnetic order is undecided, since the lowest states are too close to rank with confidence. DFT often gives a metal weak moments that the real one lacks, so this one's may not be real.", "Spin–orbit coupling takes the ground state's largest spin moment from 0.18 to 0.10 μB."]}, "run_times": {"this_property": ["HSE06 single point with band energies (4 atoms, 250 k-points, bands at 9 k-points, spin-polarised): 28 s on 16 vCPUs (Intel Xeon)."]}}